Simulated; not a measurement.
{"formula": "C6H6CdN10O2S", "space_group": "P-1", "property": "orbital make-up of the electronic states", "method": {"name": "r²SCAN+rVV10, with Löwdin's projections of the states", "program": "our DFT code", "known_error": "In our tests on 61 crystals, our DFT code and VASP agreed within 0.05 eV on a centre and 1 point on a share nine times in ten, but another choice of orbitals often changes a share by 10 to 60% of itself, and typically moves a centre by 0.1 eV, or by 0.3 for an early metal's d and 0.7 for a metal's p."}, "notes": ["Our DFT code projects the states on free atoms' orbitals, made orthogonal by Löwdin's method, and our own script averages over energy, so counts and shares are approximate.", "A shell's centre is the mean energy of the middle 80% of its filled states, over all its element's atoms, and its marks are the means around their 10% and 90% points. Its count includes its share of the bonds, so a formally empty shell has one too.", "In our tests against measurement (in arXiv:1505.05245 and arXiv:2007.11150), r²SCAN put the d states of Zn and Cd 1.6 to 3.2 eV too high.", "Energies are from the valence-band top, and states are counted down to −12 eV, or −17 for Cd 4d. A shell may have gaps between its marks, so its centre is a mean and needn't be a level. Weight in a distant band can pull a mark far out, and the centre too.", "The shares of the highest filled and the lowest empty state are means over any states that are degenerate with them. Those within 0.3 eV can differ, since a flatter band nearby can outweigh that state.", "The rest of the states lies in shells that aren't named, such as most elements' outer s, or in no orbital, as between the atoms. Most metals' empty p shells aren't projected on, so their neighbours' counts and shares take in part of that weight.", "The remaining notes are on the crystal's structure and ground state.", "r²SCAN makes azides too stable beside N₂. So an azide can seem stable though the real one would release energy by giving off N₂.", "The gap in r²SCAN+rVV10 is typically 20 to 30% too narrow, by our tests."], "caution": "Some of these results are doubtful; see the notes after them.", "values": {"filled_shells": {"Cd 4d": {"electrons_per_atom": 10.0, "centre_eV": -6.77, "lower_mark_eV": -8.0, "upper_mark_eV": -5.1}, "C 2p": {"electrons_per_atom": 2.7, "centre_eV": -5.6, "lower_mark_eV": -10.3, "upper_mark_eV": -1.1}, "O 2p": {"electrons_per_atom": 4.7, "centre_eV": -5.0, "lower_mark_eV": -8.3, "upper_mark_eV": -3.6}, "N 2p": {"electrons_per_atom": 3.3, "centre_eV": -4.69, "lower_mark_eV": -8.9, "upper_mark_eV": -0.3}, "H 1s": {"electrons_per_atom": 0.7, "centre_eV": -7.27, "lower_mark_eV": -10.4, "upper_mark_eV": -5.3}, "S 3p": {"electrons_per_atom": 1.4, "centre_eV": -8.94, "lower_mark_eV": -11.8, "upper_mark_eV": -5.4}}, "shares_within_0.3_eV_of_the_valence_band_top_percent": {"N 2p": 93, "Cd 4d": 3, "C 2p": 2, "the rest": 2}, "shares_within_0.3_eV_of_the_conduction_band_bottom_percent": {"C 2p": 56, "N 2p": 24, "S 3p": 5, "O 2p": 3, "the rest": 11}, "shares_of_the_highest_filled_state_percent": {"N 2p": 93, "Cd 4d": 4, "the rest": 2}, "shares_of_the_lowest_empty_state_percent": {"C 2p": 53, "N 2p": 27, "S 3p": 4, "O 2p": 3, "the rest": 12}}, "structure": {"cell": {"a": 6.535, "b": 9.841, "c": 10.751, "alpha": 64.88, "beta": 81.98, "gamma": 89.3}, "sites": [["Cd", "2i", 0.2335, 0.0103, 0.072], ["C", "2i", 0.0056, 0.3831, 0.183], ["C", "2i", 0.0976, 0.8569, 0.7485], ["C", "2i", 0.1493, 0.3125, 0.1312], ["C", "2i", 0.2521, 0.6728, 0.3368], ["C", "2i", 0.2792, 0.602, 0.4721], ["C", "2i", 0.3145, 0.8514, 0.3954], ["O", "2i", 0.4197, 0.5442, 0.7347], ["O", "2i", 0.4885, 0.1783, 0.364], ["N", "2i", 0.0834, 0.1642, 0.1745], ["N", "2i", 0.0784, 0.1486, 0.8793], ["N", "2i", 0.1518, 0.7256, 0.7401], ["N", "2i", 0.1659, 0.1895, 0.7628], ["N", "2i", 0.2438, 0.2298, 0.6489], ["N", "2i", 0.2734, 0.8266, 0.2913], ["N", "2i", 0.3192, 0.7174, 0.5091], ["N", "2i", 0.324, 0.6388, 0.0059], ["N", "2i", 0.3795, 0.758, 0.9858], ["N", "2i", 0.4354, 0.8829, 0.9632], ["H", "2i", -0.0053, 0.4979, 0.1684], ["H", "2i", 0.1954, 0.959, 0.6989], ["H", "2i", 0.222, 0.6238, 0.2681], ["H", "2i", 0.2935, 0.3605, 0.0646], ["H", "2i", 0.2774, 0.4849, 0.5439], ["H", "2i", 0.3449, 0.959, 0.3952], ["S", "2i", 0.3772, 0.6971, 0.6623]], "relaxed_in": "r²SCAN+rVV10", "starting_structure": "a measured one from the Crystallography Open Database"}, "ground_state": {"method": "r²SCAN+rVV10", "program": "our DFT code", "energy_above_hull_meV_per_atom": 405, "magnetic_order": "none"}, "notes_on_the_results": {"notes": ["What a shell has below the lowest energy that is counted, as in the 2s bands of N, O and F, is left out, so its count can be short. That limit may run through a band here, so the marks and centres of C 2p, H 1s and S 3p may depend on it."]}, "run_times": {"this_property": ["Our DFT code, r²SCAN+rVV10 single point with density of states (52 atoms, 36 k-points, 378-point k-mesh for the density of states): 2.5 min on 16 vCPUs (AMD EPYC)."]}}